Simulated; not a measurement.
{"formula": "U3Bi4", "space_group": "I-43d", "property": "altermagnetism and spin splitting", "method": {"name": "r²SCAN+rVV10", "program": "The DFT code and BoltzTraP2 26.3.1", "known_error": "Its classing of a given order agreed with a second analysis for all 137 antiferromagnets in our tests, and r²SCAN overstated the largest splitting by 40% in the one metal that we set against photoemission (Yang et al., arXiv:2405.12575)."}, "notes": ["The remaining notes are on the crystal's structure and ground state.", "A partly filled 5f shell has several states in r²SCAN, and a calculation can end in one that is up to 0.1 eV per atom above the lowest, with another gap and another ranking of the magnetic orders. In our tests, r²SCAN's volumes for metals with moments on uranium ran from 4% too small to 7% too large.", "The moments on uranium are the spins alone, without the orbital moment, which opposes the spin and is usually as large or larger. The real moments on uranium, and their order, may be quite different, and in many such metals they vanish.", "DFT can miss strong correlation in the 5f bands of uranium, so the real states at the Fermi level may be quite different.", "r²SCAN+rVV10 can give a metal moments that are too large, or that the real one lacks, and can choose the wrong order."], "caution": "The crystal's structure or ground state is in some doubt; see the notes after the results.", "values": {"is_altermagnet": true, "largest_spin_moment_within_a_sphere_μB": 2.57, "wave_type": "d", "mean_splitting_in_the_top_1_eV_of_filled_states_eV": 0.023, "mean_splitting_in_the_bottom_1_eV_of_empty_states_eV": 0.038, "largest_splitting_in_those_filled_states_eV": 0.179, "largest_spin_polarisation_of_a_current_percent": 22, "is_clearly_below_other_sorts_of_order": false, "best_other_order_less_best_altermagnet_meV_per_magnetic_atom": 1.2}, "measured": ["Measured: ordered moment 2.31 μB (Th3P4 type, for U, U5-6 sites, net moment along [001]).", "Measured: ordered moment 1.96 μB (Th3P4 type, for U, U1-4 sites, net moment along [001])."], "structure": {"cell": {"a": 9.468}, "sites": [["U", "12a", 0.375, 0, 0.25], ["Bi", "16c", 0.0783, 0.0783, 0.0783]], "relaxed_in": "r²SCAN+rVV10", "starting_structure": "a calculated one from the Materials Project"}, "ground_state": {"method": "r²SCAN+rVV10", "program": "dft", "energy_above_hull_meV_per_atom": 18, "magnetic_order": "antiferromagnetic", "kind_of_order_is_decided_in_this_method": false}, "notes_on_the_results": {"notes": ["In the calculated order, spins are opposed in 2/3 of the U–U pairs at 4.43 Å and in 1/3 at 5.29 Å. The real crystal's pattern can be another.", "It is an altermagnet, of d-wave type. No translation or inversion takes one spin's atoms to the other's, but a glide reflection does. So the two spins' bands are split, with a sign that changes across two surfaces through Γ. Of the orders that were searched, the best that isn't an altermagnet lies within 4 meV per U of it, which is too close to rank. An order that alternates from cell to cell is no altermagnet. For each of the 4 distinct ways to double the cell, the one that is most like this order was also run, with no atom moved from this order's own relaxed structure. The lowest of those, which alternates across the (110) planes, lies 17 meV per U higher. The energy that is given for the best other order counts the lowest of the doubled cells too.", "The splittings leave out spin–orbit coupling, and are between each band and the same band of the other spin at its k-point. A mean splitting is over a mesh of 251 k-points that is skewed to keep off the planes where symmetry allows no splitting. The largest splitting found in the top 1 eV of the filled states is 0.18 eV, between −0.10 and +0.08 eV from the Fermi level, at a point near k = (0.25, 0.25, 0). Bands are paired in order of energy, which understates a splitting where they cross. By BoltzTraP2, at 300 K and with one relaxation time for both spins, a current is polarised by up to 22%, one way along [0 1 0] and the other way along [1 0 0]. Here k is in the reciprocal axes of the conventional cell.", "The remaining notes are on the crystal's structure and ground state.", "The magnetic order is undecided, since the lowest states are too close to rank with confidence.", "In its magnetic order, a distortion strains the crystal by up to 0.8% and shifts atoms by up to 0.03 Å, which is averaged out in the structure that is given."]}, "run_times": {"this_property": ["r²SCAN+rVV10 single point with band energies (14 atoms, 6×6×6 k-mesh, bands at 125 k-points, spin-polarised): 3.6 min on 16 vCPUs (AMD EPYC).", "BoltzTraP2, band interpolation and Boltzmann transport for one spin (14 atoms, 12 bands, 150 irreducible k-points): 2 s on 16 vCPUs (AMD EPYC).", "r²SCAN+rVV10 single point, 5 runs (spin-polarised): from 80 s (14 atoms, 128 k-points) to 4.5 min (28 atoms, 64 k-points) on 16 vCPUs (AMD EPYC), summing to 15 min.", "Together these used 5.1 vCPU-hours."]}}